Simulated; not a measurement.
{"conductor": "W (bcc)", "boundary": "Σ9 (114)[1-10] symmetric tilt boundary", "disorientation_deg": 38.9, "guest": "Ni", "series": ["The resistance that guests add to the Σ9 (114)[1-10] symmetric tilt boundary of W (bcc)", "The resistance that Ni adds to conductors' grain boundaries"], "method": "Landauer transmission at zero bias between two semi-infinite perfect crystals, from plane-wave PAW DFT in our DFT code, in r²SCAN, PBEsol, LAK (the meta-GGA of Lebeda, Aschebrock and Kümmel) and PBEsol+SOC (with spin–orbit coupling), all on one structure. The junction's potential comes from a slab of 65 atoms, with about 15 Å or more of each crystal, k-points that span 38 Å or more, a Gaussian smearing of 0.1 eV and no search for lower electronic states. Each crystal's potential comes from a bulk run of its own. The plane waves fade out smoothly around 480 eV in r²SCAN, 360 eV in PBEsol, 570 eV in LAK and 360 eV in PBEsol+SOC. The conductance per area, G, is averaged over the electrons' energies at 300 K, with the atoms at rest, and is summed over 1,524 inequivalent k-points in r²SCAN, which the program refined. With G₁ and G₂ the perfect crystals' ballistic conductances, the specific resistance is 1/G − (1/G₁ + 1/G₂)/2, a formula that takes the arriving electrons' directions to be randomised. 1 fΩ m² is 10⁻¹⁵ Ω m². Those sizes and methods are of the cell with 4.69 guests per nm². The clean boundary has the same cutoffs, in its own repeat.", "structure_found_by": "The clean boundary is flat, ordered and at 0 K. 4,197 trials on interatomic potentials, ranked by the learned potential PET-MAD, proposed its forms. r²SCAN relaxed the best in a periodic bicrystal, whose boundaries are about 13 Å apart, and this is the lowest that ended soundly, or the simplest that ties with it. It was then set between two perfect crystals at r²SCAN's lattice, which were held at the offset of that bicrystal's grains, and r²SCAN relaxed the 19 Å between them again, in a slab with about 7 Å or more of each. At 1.17 guests per nm², a learned potential proposed the guest's sites, r²SCAN relaxed 7 of them, and the lowest sound one was taken. Each denser cell starts from that site in a smaller repeat, with no new search, so it needn't be the lowest form at its coverage, and whether it would form wasn't calculated. Every cell was relaxed as a bicrystal with guests at one of its two boundaries, whose grains could part and slide, and then between perfect crystals as the clean one was. The guests are an ordered array, and not a random one. The dilute guest had no moment over 0.1 μB, so no cell has spin.", "tests": "On 15 ordered grain boundaries in 11 conductors, 25 Å of each crystal in the slab changed the resistance by at most 0.5%. Relaxing a region about 10 Å thicker around each of those boundaries changed its resistance by at most 2%. As a second code, SIESTA with TBtrans repeated 200 of our smaller ordered boundaries in PBEsol, on the same structures and by the same formula. Of those, 95 had a guest, and 183 were drawn at random. It gave no result on 2 more. Our DFT code's whole resistance differed from SIESTA's by a median 1.3%, and by at most 20%. In seven null tests, in which the guest was the host's own atom in a shaken supercell, the resistance came within 1.5% of the clean boundary's, and our margin for a real change is twice that. Without the refined run, what the guests add in the main method moved by a median 0.2% of the clean boundary's resistance, and by at most 3%, in 51 cells of 19 cases. A null test at copper's coherent twin was then 3.6% off, so without that run the margin is 7% at a boundary that reflects under a tenth.", "lab_check": "We found no usable measurement of what a known amount of an impurity adds to a boundary's resistance. On elemental metals' clean boundaries this method missed its lab check, as in earlier studies, since real polycrystals resisted up to several times as much.", "the_dilute_site": {"about": "In r²SCAN, PBEsol and RPBE, on r²SCAN's structures, scaled to each method's lattice, at a fixed length and at 0 K. A negative energy favours the boundary over the guest's lowest site in the bulk. In 20 tests, twice the area moved such an energy by about 0.04 eV on average (3 to 6% of the mean size), and by 0.2 eV at most. The lab check above isn't of these energies.", "sort": "in place of W", "distance_from_the_boundary's_plane_A": 0.06, "segregation_energy_eV": {"r²SCAN": -1.69, "PBEsol": -1.62, "RPBE": -1.44}}, "by_coverage": [{"guests_per_nm2": 1.17, "guests'_spacing_along_their_rows_and_between_those_A": [9.0, 9.5], "doubts": ["Some of these results are doubtful; see the notes after them."], "results": {"r²SCAN": {"specific_resistance_fOhm_m2": 1.37, "conductance_per_fOhm_m2": 0.3965, "perfect_crystal's_ballistic_conductance_per_fOhm_m2": 0.871, "percent_of_channels_reflected": 54.5, "program's_estimate_of_the_k_sum's_error_in_the_conductance_percent": 0.8}, "PBEsol": {"specific_resistance_fOhm_m2": 1.27, "conductance_per_fOhm_m2": 0.4321, "perfect_crystal's_ballistic_conductance_per_fOhm_m2": 0.953, "percent_of_channels_reflected": 54.7, "program's_estimate_of_the_k_sum's_error_in_the_conductance_percent": 0.7}, "LAK": {"specific_resistance_fOhm_m2": 1.61, "conductance_per_fOhm_m2": 0.3431, "perfect_crystal's_ballistic_conductance_per_fOhm_m2": 0.767, "percent_of_channels_reflected": 55.2, "program's_estimate_of_the_k_sum's_error_in_the_conductance_percent": 0.8}, "PBEsol+SOC": {"specific_resistance_fOhm_m2": 1.56, "conductance_per_fOhm_m2": 0.3572, "perfect_crystal's_ballistic_conductance_per_fOhm_m2": 0.807, "percent_of_channels_reflected": 55.8, "program's_estimate_of_the_k_sum's_error_in_the_conductance_percent": 0.9}}, "clean_boundary's_specific_resistance_fOhm_m2": {"r²SCAN": 1.32, "PBEsol": 1.22, "LAK": 1.54, "PBEsol+SOC": 1.6}, "added_resistance_fOhm_m2": {"r²SCAN": 0.05, "PBEsol": 0.04, "LAK": 0.07, "PBEsol+SOC": -0.04}, "added_as_percent_of_the_clean": {"r²SCAN": 4, "PBEsol": 3, "LAK": 4, "PBEsol+SOC": -2}, "agreement": "The change is within our margin of 3% in some of the methods.", "in_r²SCAN": {"guest's_neighbours_within_1.25_times_its_shortest_bonds_A": {"W": [2.47, 2.5, 2.63, 2.63, 2.65, 2.65, 2.66, 2.91, 2.91, 2.93, 2.93]}, "widening_over_the_clean_boundary_A": -0.1, "grains'_slide_from_the_start_A": 0.03, "largest_change_in_a_distance_under_3.5_A_from_the_start_A": 0.09, "guest's_Bader_charge_e": -0.7}, "notes_on_the_results": {"doubts": ["The methods differ by more than twofold on what the guest adds, so its size is unsettled.", "In r²SCAN and PBEsol and LAK and PBEsol+SOC this cell or the clean one lacks the second, refined self-consistent run, so their difference is less sure.", "In the transmission's longer slab r²SCAN leaves a force of 0.12 eV/Å on a relaxed atom."]}}, {"guests_per_nm2": 2.35, "guests'_spacing_along_their_rows_and_between_those_A": [5.3, 8.1], "doubts": ["Some of these results are doubtful; see the notes after them."], "results": {"r²SCAN": {"specific_resistance_fOhm_m2": 1.4, "conductance_per_fOhm_m2": 0.393, "perfect_crystal's_ballistic_conductance_per_fOhm_m2": 0.87, "percent_of_channels_reflected": 54.9, "program's_estimate_of_the_k_sum's_error_in_the_conductance_percent": 0.7}, "PBEsol": {"specific_resistance_fOhm_m2": 1.32, "conductance_per_fOhm_m2": 0.4218, "perfect_crystal's_ballistic_conductance_per_fOhm_m2": 0.952, "percent_of_channels_reflected": 55.7, "program's_estimate_of_the_k_sum's_error_in_the_conductance_percent": 0.7}, "LAK": {"specific_resistance_fOhm_m2": 1.56, "conductance_per_fOhm_m2": 0.3493, "perfect_crystal's_ballistic_conductance_per_fOhm_m2": 0.766, "percent_of_channels_reflected": 54.4, "program's_estimate_of_the_k_sum's_error_in_the_conductance_percent": 0.7}, "PBEsol+SOC": {"specific_resistance_fOhm_m2": 1.53, "conductance_per_fOhm_m2": 0.3616, "perfect_crystal's_ballistic_conductance_per_fOhm_m2": 0.807, "percent_of_channels_reflected": 55.2, "program's_estimate_of_the_k_sum's_error_in_the_conductance_percent": 0.8}}, "clean_boundary's_specific_resistance_fOhm_m2": {"r²SCAN": 1.32, "PBEsol": 1.22, "LAK": 1.54, "PBEsol+SOC": 1.6}, "added_resistance_fOhm_m2": {"r²SCAN": 0.07, "PBEsol": 0.1, "LAK": 0.01, "PBEsol+SOC": -0.07}, "added_as_percent_of_the_clean": {"r²SCAN": 5, "PBEsol": 8, "LAK": 1, "PBEsol+SOC": -4}, "agreement": "The methods disagree on the sign.", "in_r²SCAN": {"guest's_neighbours_within_1.25_times_its_shortest_bonds_A": {"W": [2.47, 2.5, 2.62, 2.62, 2.62, 2.66, 2.69, 2.86, 2.86, 2.95, 2.97]}, "widening_over_the_clean_boundary_A": -0.2, "grains'_slide_from_the_start_A": 0.05, "largest_change_in_a_distance_under_3.5_A_from_the_start_A": 0.15, "guest's_Bader_charge_e": -0.7}, "notes_on_the_results": {"doubts": ["The methods differ by more than twofold on what the guest adds, so its size is unsettled.", "In r²SCAN and PBEsol and LAK and PBEsol+SOC this cell or the clean one lacks the second, refined self-consistent run, so their difference is less sure.", "In the transmission's longer slab r²SCAN leaves a force of 0.11 eV/Å on a relaxed atom."]}}, {"guests_per_nm2": 4.69, "guests'_spacing_along_their_rows_and_between_those_A": [4.5, 4.8], "doubts": ["Some of these results are doubtful; see the notes after them."], "results": {"r²SCAN": {"specific_resistance_fOhm_m2": 1.77, "conductance_per_fOhm_m2": 0.343, "perfect_crystal's_ballistic_conductance_per_fOhm_m2": 0.87, "percent_of_channels_reflected": 60.6, "program's_estimate_of_the_k_sum's_error_in_the_conductance_percent": 0.7}, "PBEsol": {"specific_resistance_fOhm_m2": 1.59, "conductance_per_fOhm_m2": 0.3782, "perfect_crystal's_ballistic_conductance_per_fOhm_m2": 0.951, "percent_of_channels_reflected": 60.2, "program's_estimate_of_the_k_sum's_error_in_the_conductance_percent": 0.7}, "LAK": {"specific_resistance_fOhm_m2": 2.04, "conductance_per_fOhm_m2": 0.2985, "perfect_crystal's_ballistic_conductance_per_fOhm_m2": 0.764, "percent_of_channels_reflected": 60.9, "program's_estimate_of_the_k_sum's_error_in_the_conductance_percent": 0.7}, "PBEsol+SOC": {"specific_resistance_fOhm_m2": 1.77, "conductance_per_fOhm_m2": 0.3325, "perfect_crystal's_ballistic_conductance_per_fOhm_m2": 0.807, "percent_of_channels_reflected": 58.8, "program's_estimate_of_the_k_sum's_error_in_the_conductance_percent": 0.7}}, "clean_boundary's_specific_resistance_fOhm_m2": {"r²SCAN": 1.32, "PBEsol": 1.22, "LAK": 1.54, "PBEsol+SOC": 1.6}, "added_resistance_fOhm_m2": {"r²SCAN": 0.44, "PBEsol": 0.37, "LAK": 0.5, "PBEsol+SOC": 0.17}, "added_as_percent_of_the_clean": {"r²SCAN": 33, "PBEsol": 30, "LAK": 32, "PBEsol+SOC": 11}, "agreement": "All 4 methods with a value have it raise the resistance, by 11% to 33%.", "in_r²SCAN": {"guest's_neighbours_within_1.25_times_its_shortest_bonds_A": {"W": [2.42, 2.54, 2.59, 2.59, 2.64, 2.64, 2.68, 2.76, 2.81, 3.06, 3.06]}, "widening_over_the_clean_boundary_A": -0.38, "grains'_slide_from_the_start_A": 0.14, "largest_change_in_a_distance_under_3.5_A_from_the_start_A": 0.31, "guest's_Bader_charge_e": -0.68}, "notes_on_the_results": {"doubts": ["The methods differ by more than twofold on what the guest adds, so its size is unsettled.", "In r²SCAN and PBEsol and LAK and PBEsol+SOC this cell or the clean one lacks the second, refined self-consistent run, so their difference is less sure.", "In the transmission's longer slab r²SCAN leaves a force of 0.10 eV/Å on a relaxed atom."]}}], "the_boundary": {"about": "In r²SCAN, for the clean boundary in the periodic bicrystal. A bond joins atoms within 3.83 Å. An atom is disturbed if its neighbours lie, as a root mean square, over a tenth of the shortest bond from their places in either grain.", "lattice_constants_A": [3.169, 3.169, 3.169], "energy_J_m2": 2.654, "excess_volume_A3_per_A2": 0.35, "repeat's_area_A2": 21.3, "the_boundary's_plane_is": "no mirror or glide plane", "disturbed_atoms_per_nm2": 28.2, "net_bonds_missing_per_nm2": 14.1, "shortest_distances_A": {"bicrystal": {"W–W": 2.59}, "bulk": {"W–W": 2.74}}}, "structure_at_4.69_guests_per_nm2": {"guest's_place_among_the_atoms_between_counted_from_0": 12, "repeat_in_the_plane_A": [[4.4816, 0.0, 0.0], [-2.2408, 4.7535, 0.0]], "lower_crystal": {"fills_the_heights_below_A": 3.23, "vectors_A": [[-4.4816, 0.0, 0.0], [-2.2408, -4.7535, 0.0], [2.2408, 2.1127, 0.7469]], "atoms_A": [["W", 1.12, 2.414, 6.591]]}, "atoms_between_A": [["W", 1.12, 3.47, 3.601], ["W", 1.12, 0.83, 4.347], ["W", -1.121, 2.943, 5.096], ["W", 3.361, 0.304, 5.84], ["W", 1.12, 2.415, 6.599], ["W", -1.121, 4.531, 7.334], ["W", 3.361, 1.888, 8.085], ["W", 1.12, 4.008, 8.815], ["W", 1.12, 1.345, 9.597], ["W", -1.121, 3.489, 10.321], ["W", 3.361, 0.825, 11.072], ["W", 1.12, 3.04, 11.68], ["Ni", -1.121, 2.403, 12.912], ["W", 1.12, 0.326, 12.993], ["W", 1.12, 2.686, 14.188], ["W", 3.361, 0.587, 14.688], ["W", -1.121, 3.271, 15.53], ["W", 1.12, 1.12, 16.266], ["W", 1.12, 3.786, 17.032], ["W", 3.361, 1.664, 17.754], ["W", -1.121, 4.31, 18.512], ["W", 1.12, 2.199, 19.25], ["W", 3.361, 0.086, 20.009], ["W", -1.121, 2.723, 20.748], ["W", 1.12, 0.611, 21.503]], "upper_crystal": {"fills_the_heights_above_A": 21.868, "vectors_A": [[4.4816, 0.0, 0.0], [2.2408, 4.7535, 0.0], [-2.2408, -2.1127, 0.7469]], "atoms_A": [["W", 1.12, 2.196, 19.254]]}}, "run_times": ["r²SCAN relaxation between two leads, in our DFT code, 2 runs (43 atoms): 42 to 155 s each on 16 vCPUs (AMD EPYC, AMD EPYC 9755).", "r²SCAN relaxation of a bicrystal and its third vector, in our DFT code, 2 runs (136 atoms): 163 to 343 s each on 32 vCPUs (AMD EPYC 9755, Intel Xeon).", "r²SCAN relaxation between two leads, in our DFT code, 2 runs (86 to 172 atoms): 235 to 393 s each on 32 vCPUs (AMD EPYC).", "r²SCAN transmission in our DFT code, 2 runs (130 to 260 atoms): 2,638 to 25,051 s each on 32 vCPUs (AMD EPYC).", "PBEsol transmission in our DFT code, 2 runs (130 to 260 atoms): 2,344 to 14,905 s each on 32 vCPUs (Intel Xeon).", "LAK transmission in our DFT code, in which at least one calculation stopped for want of memory (260 atoms): 514 s on 32 vCPUs (AMD EPYC).", "LAK transmission in our DFT code (260 atoms): 715 s on one H100.", "PBEsol+SOC transmission in our DFT code, 2 runs (130 to 260 atoms): 846 to 5,327 s each on one H100.", "r²SCAN transmission in our DFT code, 2 runs (65 atoms): 737 to 3,215 s each on 16 vCPUs (AMD EPYC, AMD EPYC 9755).", "PBEsol transmission in our DFT code, 2 runs (65 atoms): 1,013 to 3,015 s each on 16 vCPUs (AMD EPYC 9755, Intel Xeon).", "LAK transmission in our DFT code, 2 runs (65 atoms): 1,967 to 3,018 s each on 16 vCPUs (Intel Xeon, Intel Xeon 6975P-C).", "PBEsol+SOC transmission in our DFT code, 2 runs (65 atoms): 5,386 to 8,981 s each on 32 vCPUs (AMD EPYC 9755).", "r²SCAN relaxation of a bicrystal and its third vector, in our DFT code, 4 runs (34 to 68 atoms): 60 to 220 s each on 16 vCPUs (AMD EPYC 9755, Intel Xeon, Intel Xeon 6975P-C).", "LAK transmission in our DFT code (130 atoms): 3,776 s on 32 vCPUs (Intel Xeon)."]}